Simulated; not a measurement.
{"material": "amorphous Si₅₅Li₃₃Y₁₂ oxide", "nominal_atomic_percent": {"Li": 13.5, "O": 59.1, "Si": 22.49, "Y": 4.91}, "how_its_cells_were_made": "The learned potential PET-MAD-S 1.6 cooled 6 melts of about 98 atoms (starting temperature 3900 to 4300 K) at 110 to 120 K/ps, with its pressure corrected to DFT's, to 45% of their starting temperature, and then to 300 K in a few ps. VASP, in r²SCAN+rVV10 without spin, then relaxed each glass's atoms and volume at 0 K. Springs kept the hot anions from pairing. So fast a quench leaves more disorder than a real glass has, and the composition may really crystallise or unmix.", "cell": "Number 1 of 6. One cell's values scatter about the glass's.", "atoms_in_the_cell": {"Li": 13, "O": 58, "Si": 22, "Y": 5}, "structure": {"method": "A learned potential's quench, last relaxed in r²SCAN+rVV10 by our DFT code.", "cubic_cell_side_angstrom": 10.677, "positions_angstrom": {"Li": [[2.15, 4.59, 8.46], [9.74, 10.19, 6.58], [6.01, 2.12, 5.89], [7.79, 3.36, 3.94], [3.46, 5.83, 0.42], [1.59, 6.32, 6.44], [2.61, 8.36, 5.62], [6.91, 7.02, 5.16], [7.56, 9.03, 2.09], [1.58, 10.13, 2.95], [0.76, 7.17, 1.03], [9.9, 4.4, 5.49], [5.58, 3.47, 8.67]], "O": [[5.31, 10.05, 7.35], [2.99, 10.03, 1.71], [6.58, 7.36, 1.42], [5.72, 9.47, 2.44], [5.63, 5.36, 7.89], [10.5, 5.39, 0.82], [4.03, 9.41, 5.02], [4.55, 10.6, 10.39], [2.7, 1.79, 10.59], [0.56, 0.3, 0.52], [9.44, 2.38, 7.82], [0.25, 2.91, 10.58], [5.48, 5.68, 5.3], [10.17, 8.53, 10.64], [9.29, 6.71, 2.82], [7.99, 0.16, 6.54], [3.54, 4.86, 3.72], [10.23, 1.54, 2.98], [5.4, 2.29, 10.08], [6.17, 0.75, 4.69], [8.31, 9.6, 9.14], [10.34, 6.11, 6.02], [2.22, 6.37, 1.86], [3.24, 5.21, 6.79], [6.75, 2.37, 7.64], [1.27, 3.34, 7.28], [2.14, 4.75, 10.3], [7.9, 5.15, 1.02], [6.21, 4.24, 3.23], [9.63, 7.29, 8.39], [8.21, 3.58, 5.75], [1.25, 3.55, 2.07], [1.2, 9.64, 4.83], [0.16, 9.53, 8.29], [6.59, 8.91, 5.32], [2.4, 9.24, 9.7], [8.92, 10.39, 1.47], [0.33, 8.97, 2.29], [7.15, 6.62, 9.6], [8.44, 10.4, 3.92], [2.38, 10.32, 7.15], [1.94, 7.78, 7.42], [2.07, 6.9, 4.48], [9.38, 8.43, 5.88], [5.43, 5.13, 0.38], [9.4, 4.04, 2.81], [7.74, 6.62, 6.88], [4.42, 7.18, 3.04], [0.38, 1.03, 6.26], [7.68, 1.9, 2.4], [8.03, 4.46, 8.35], [4.7, 3.16, 5.17], [0.55, 3.49, 4.55], [4.26, 8.09, 0.53], [4.74, 7.57, 6.77], [2.65, 1.2, 4.88], [4.62, 1.81, 1.76], [0.91, 1.24, 8.78]], "Si": [[2.98, 6.38, 3.24], [10.37, 9.73, 1.05], [9.35, 7.11, 6.79], [9.27, 5.41, 1.91], [1.72, 0.18, 5.75], [4.26, 1.46, 0.2], [6.7, 6.1, 0.4], [1.78, 9.16, 8.16], [1.11, 1.55, 10.33], [8.78, 0.8, 2.72], [5.12, 9.04, 6.13], [7.33, 10.41, 5.16], [5.16, 8.07, 1.91], [0.99, 4.23, 0.57], [4.65, 5.97, 6.7], [0.06, 3.11, 3.09], [0.32, 2.07, 7.54], [8.11, 3.17, 7.29], [3.44, 9.49, 0.26], [7.18, 5.81, 8.19], [5.05, 4.45, 4.29], [9.65, 8.76, 9.1]], "Y": [[0.02, 7.82, 4.2], [4.42, 0.3, 3.48], [6.8, 0.28, 8.44], [6.3, 3.23, 1.32], [2.51, 3.4, 5.44]]}}, "density": {"method": "The volume that VASP's r²SCAN+rVV10 gave after the learned potential's quench.", "known_error": "It was 4% from the measured density (root mean square) in 45 oxide glasses and dense films.", "g_per_cm3": 2.84}, "thermal_conductivity": {"method": "Calculated by the harmonic theory of Allen and Feldman, in r²SCAN+rVV10 without spin, by our plane-wave PAW DFT code. That relaxed the cell's atoms again at its volume, to 0.003 eV/Å, and found its force constants by perturbation theory, at 500 eV and Γ. They were interpolated to 4×4×4 wavevectors, with the long-ranged forces of the Born charges. A mode's diffusivity sums its couplings to the others by the heat flux, and we gave that sum's delta function a Gaussian's standard deviation of 1.4 meV, which is four spacings of the lower half of the modes. The modes have Bose–Einstein statistics, and the structure is frozen at every temperature. Anharmonicity, the long free paths of sound waves, any electrons' heat and a film's interfaces are left out.", "known_error": "It usually reads low, and it failed its check on films. For about 55 bulk oxide glasses at room temperature, it gave a median 0.8 of the measured value, and 0.65 to 1.1 for eight in ten. About a quarter of those were measured as diffusivities, which we multiplied by our own heat capacities. For 19 oxide and nitride films the median was 0.8 too, but that range was 0.5 to 1.6, and it predicted the changes between one laboratory's films no better than assuming none. In–Zn and In–Ga–Zn oxides read 0.45 to 0.75, and no oxide of Hf or Zr could be checked. Other temperatures are nearly unchecked, and the cold values can be much lower still, as Si₃N₄'s was at 100 K.", "at_300_k_w_per_m_k": 0.876, "along_x_y_and_z_at_300_k_w_per_m_k": [0.858, 0.897, 0.872], "by_temperature_w_per_m_k": {"100 K": 0.429, "150 K": 0.602, "200 K": 0.723, "250 K": 0.81, "300 K": 0.876, "400 K": 0.965, "500 K": 1.02, "600 K": 1.06}}, "dielectric_response": {"method": "Perturbation theory in r²SCAN+rVV10 by our DFT code, on a shifted 2×2×2 mesh, with the ions' part from the harmonic modes at Γ. One soft mode can dominate that part in a cell.", "known_error": "These weren't themselves checked against measurements. In 356 oxide cells both constants were a median 2% above those of a method in VASP, whose static constant erred by about 25% against measured oxides. That one was 1.6 to 1.8 times too high for five of nine films with much La or Zr, and only 0.4 to 0.6 of the four highest measured constants, those of Nb₂O₅, SrTa₂O₆, LaLuO₃ and a bismuth borate.", "electronic_dielectric_constant": 2.56, "static_dielectric_constant": 7.27, "mean_born_charges_e": {"Li": 1.06, "O": -1.74, "Si": 3.16, "Y": 3.53}}, "run_times": ["r²SCAN+rVV10 relaxation, perturbation theory with a field and Allen–Feldman sums in our DFT code (98 atoms): 350 s on 16 vCPUs (AMD EPYC)."]}